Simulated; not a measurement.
{"formula": "Sc2O3", "space_group": "Ia-3", "property": "the elastic constants, and the bulk, shear and Young's moduli", "method": {"name": "small strains, starting from the crystal as relaxed in revPBE+D3", "program": "our DFT code", "run_in": "revPBE+D3", "as_run": ["Our DFT code strained the relaxed crystal, in revPBE+D3."], "in_general": "The cell is strained slightly along each independent direction, its atoms are relaxed, and the elastic constants are read from the stresses, in the ground state's own method and magnetic order. The moduli are Hill's means for a dense polycrystal at 0 K. They say how a perfect crystal gives at first, and nothing of when it yields or breaks. Our DFT code, VASP or ABINIT gives the forces and stresses, and our own scripts fit the constants to them. Outside our DFT code they also relax the atoms, and they correct VASP's stress for its cutoff."}, "notes": ["Our DFT code strained the relaxed crystal, in revPBE+D3."], "values": {"bulk_modulus_in_GPa": 172, "shear_modulus_in_GPa": 80, "Young's_modulus_in_GPa": 208}, "structure": {"cell": {"a": 9.825}, "sites": [["Sc", "8a", 0, 0, 0], ["Sc", "24d", 0.2859, 0, 0.25], ["O", "48e", 0.0952, 0.1423, 0.6308]], "relaxed_in": "revPBE+D3", "starting_structure": "a measured one from the Crystallography Open Database"}, "notes_on_the_results": {"notes": ["Elastic constants in GPa (atoms relaxed under strains of about 1%): C₁₁ = 268, C₁₂ = 124, C₄₄ = 85.6.", "A polycrystal, by Hill's mean: bulk modulus 172 GPa, shear modulus 80.0 GPa, Young's modulus 208 GPa, Poisson's ratio 0.30."]}, "run_times": {"this_calculation": ["Our DFT code, revPBE+D3 relaxation in a fixed cell for the elastic constants, 3 runs (40 atoms, 4×4×4 k-mesh): from 7 s (2 steps) to 76 s (4 steps) on 16 vCPUs, summing to 2.1 min."]}}